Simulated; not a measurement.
{"formula": "Ga12Al6Sn", "space_group": "R-3m", "property": "Mössbauer parameters", "of": {"nucleus": "119Sn"}, "method": {"name": "r²SCAN", "program": "dft", "known_error": "In our tests its isomer shifts missed 27 measured ones by 0.12 mm/s on average, and its splittings were typically a quarter off, and too large for tin(II)."}, "notes": ["The parameters are for atoms at rest. Velocities are for the γ ray of 23.87 keV. The splitting has the sign of eQVzz, for the excited level's tabulated quadrupole moment Q of −132 mb (Stone, IAEA, INDC(NDS)-0833, 2021).", "The isomer shift is against CaSnO₃ or SnO₂, from the density at the nucleus by a straight line that is fitted to the measured shifts of 27 sites. How well it ranks similar crystals hasn't been tested.", "Spin–orbit coupling is left out, which can move the gradients at and beside Sn. In our tests it moved some heavy elements' by next to nothing, and Bi's in Bi₂Se₃ by over half.", "The remaining notes are on the crystal's structure and ground state.", "r²SCAN puts grey tin, the reference for Sn, about 0.1 eV per atom too far below white tin, the metal (against the real difference in Mehl et al., arXiv:2010.07168). So a metal's formation energy can be about 0.1 eV too high for each Sn atom, as our fit to measured intermetallics also finds, with a wide scatter. That changes its energy above the hull only where elemental Sn is a competing phase."], "caution": "Some of these results are doubtful; see the notes after them.", "structure": {"cell": {"a": 12.286, "c": 8.132}, "sites": [["Ga", "18f", 0.383, 0, 0], ["Ga", "18h", 0.0911, 0.9089, 0.7511], ["Al", "18h", 0.1243, 0.8757, 0.0721], ["Sn", "3b", 0, 0, 0.5]], "relaxed_in": "r²SCAN", "starting_structure": "a calculated one from the Alexandria database"}, "values": {"sites": {"Sn": {"isomer_shift_mm_per_s": 2.23, "quadrupole_splitting_mm_per_s": 0.03}}}, "ground_state": {"method": "r²SCAN", "program": "dft", "energy_above_hull_meV_per_atom": 85, "magnetic_order": "none"}, "notes_on_the_results": {"notes": ["At Sn, a coarser mesh of k-points changes the quadrupole splitting by 0.01 mm/s.", "So its gradient, in 10²¹ V/m², isn't given as a value: Vzz = −0.42 along c and η = 0.", "By Löwdin's projections, Sn's valence shell holds 1.33 s and 2.43 p electrons, of which the p orbital along the axis of Vzz holds 0.81 electrons, and the two across it 0.81 each on average. These counts move charge from anions to cations, so they compare only between sites with like neighbours, and to about 0.03 electron. In our tests an imbalance of under 0.2 electron followed the gradient poorly. In a few test crystals an s electron was worth about +3.6 mm/s of shift, and a p electron −0.4."]}, "run_times": {"this_property": ["r²SCAN single point with electric field gradients, 2 runs (19 atoms): 13 s (9×9×9 k-mesh) and 13 s (256 k-points) on 16 vCPUs.", "r²SCAN single point (19 atoms, 256 k-points): 14 s on 16 vCPUs (AMD EPYC).", "Together these used 11 vCPU-minutes."]}}